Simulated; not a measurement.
{"formula": "BaSb2F8", "space_group": "C2/m", "property": "orbital make-up of the electronic states", "method": {"name": "r²SCAN+rVV10, with Löwdin's projections of the states", "program": "our DFT code", "known_error": "In our tests on 61 crystals, our DFT code and VASP agreed within 0.05 eV on a centre and 1 point on a share nine times in ten, but another choice of orbitals often changes a share by 10 to 60% of itself, and typically moves a centre by 0.1 eV, or by 0.3 for an early metal's d and 0.7 for a metal's p."}, "notes": ["Our DFT code projects the states on free atoms' orbitals, made orthogonal by Löwdin's method, and our own script averages over energy, so counts and shares are approximate.", "A shell's centre is the mean energy of the middle 80% of its filled states, over all its element's atoms, and its marks are the means around their 10% and 90% points. Its count includes its share of the bonds, so a formally empty shell has one too.", "What a shell has below the lowest energy that is counted, as in the 2s bands of N, O and F, is left out, so its count can be short.", "Energies are from the valence-band top, and states are counted down to −12 eV, or −17 for Ba 5p and Sb 5s. A shell may have gaps between its marks, so its centre is a mean and needn't be a level. Weight in a distant band can pull a mark far out, and the centre too.", "The shares of the highest filled and the lowest empty state are means over any states that are degenerate with them. Those within 0.3 eV can differ, since a flatter band nearby can outweigh that state.", "The rest of the states lies in shells that aren't named, such as most elements' outer s, or in no orbital, as between the atoms. Most metals' empty p shells aren't projected on, so their neighbours' counts and shares take in part of that weight.", "The empty d shell of Ba is projected on for the shares, and not for the counts.", "The d shell of Ba is wide enough to take in part of the neighbours' states, so its weight in the filled states can be too high.", "These states are calculated without spin–orbit coupling, which would split Ba 5p and Sb 5p.", "The remaining notes are on the crystal's structure and ground state.", "The gap of a halide in r²SCAN+rVV10 is typically 25 to 35% too narrow, by our tests."], "caution": "The crystal's structure or ground state is in some doubt; see the notes after the results.", "structure": {"cell": {"a": 11.648, "b": 6.778, "c": 4.366, "beta": 100.46}, "sites": [["Ba", "2a", 0, 0, 0], ["Sb", "4i", 0.3399, 0, 0.518], ["F", "4i", 0.2313, 0, 1.1137], ["F", "4i", 0.4524, 0, 0.2225], ["F", "8j", 0.1234, 0.1975, 0.5347]], "relaxed_in": "r²SCAN+rVV10", "starting_structure": "a calculated one from the Alexandria database"}, "values": {"filled_shells": {"Ba 5p": {"electrons_per_atom": 6.0, "centre_eV": -10.69, "lower_mark_eV": -10.8, "upper_mark_eV": -10.0}, "Sb 5s": {"electrons_per_atom": 1.7, "centre_eV": -4.99, "lower_mark_eV": -8.6, "upper_mark_eV": -0.2}, "Sb 5p": {"electrons_per_atom": 1.2, "centre_eV": -4.01, "lower_mark_eV": -5.5, "upper_mark_eV": -0.3}, "F 2p": {"electrons_per_atom": 5.7, "centre_eV": -3.43, "lower_mark_eV": -5.6, "upper_mark_eV": -2.0}}, "shares_within_0.3_eV_of_the_valence_band_top_percent": {"F 2p": 50, "Sb 5s": 33, "Sb 5p": 14, "Ba 5d": 1, "the rest": 2}, "shares_within_0.3_eV_of_the_conduction_band_bottom_percent": {"Sb 5p": 64, "F 2p": 10, "Ba 5d": 5, "the rest": 20}, "shares_of_the_highest_filled_state_percent": {"F 2p": 51, "Sb 5s": 33, "Sb 5p": 15, "the rest": 2}, "shares_of_the_lowest_empty_state_percent": {"Sb 5p": 64, "Ba 5d": 7, "F 2p": 6, "Sb 5s": 1, "the rest": 22}}, "ground_state": {"method": "r²SCAN+rVV10", "program": "our DFT code", "energy_above_hull_meV_per_atom": 43, "magnetic_order": "none"}, "notes_on_the_results": {"notes": ["The highest energy at which Ba 5p holds most of the states is −10.51 eV, and the next band begins 1.55 eV above that.", "The remaining notes are on the crystal's structure and ground state.", "The crystal's relaxation moved far from the starting structure.", "The crystal's strongest bonds, judged by their lengths, formed layers before its relaxation, and now form a three-dimensional network."]}, "run_times": {"this_property": ["Our DFT code, r²SCAN+rVV10 single point with density of states, 2 runs (11 atoms, 150 k-points, 1,300-point k-mesh for the density of states): 22 to 23 s each on 16 vCPUs (AMD EPYC).", "Of these, the runs added for the analysis of the shells (methods run: r²SCAN+rVV10) used 6.1 vCPU-minutes.", "Of these, the runs added for the analysis of the band edges (methods run: r²SCAN+rVV10) used 5.9 vCPU-minutes.", "A calculation may also rest on runs that weren't added for it."]}}